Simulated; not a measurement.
{"formula": "ZrNbRu2Si2", "space_group": "Pm", "property": "Bader charges", "method": {"name": "r²SCAN, with Bader's analysis of the density", "program": "our DFT code", "known_error": "In our tests on over 100 crystals, our DFT code's and VASP's mean charges of an element differed by 0.01 e in the median, and by about 0.3 e at most, in perchlorates, where our DFT code's match a calculation with all the electrons."}, "notes": ["Sites are numbered by element in the order of the structure's list, and are given only where an element's atoms differ by 0.05 e or more.", "A Bader charge is not an oxidation state: in a salt it's usually smaller, and in an alloy it also counts how the atoms share the space.", "Our own script averages the atoms' charges, and gives any maximum of the density on a bond between two like atoms of a non-metal or metalloid to those atoms.", "Electrons between the atoms, as in an electride, count as an atom's unless the density has a maximum there."], "structure": {"cell": {"a": 6.554, "b": 3.748, "c": 11.191, "beta": 90.42}, "sites": [["Zr", "1a", 0, 0, 0], ["Zr", "1a", 0.0007, 0, 0.5814], ["Zr", "1a", 0.5022, 0, 0.0829], ["Nb", "1a", 0.1398, 0, 0.2925], ["Nb", "1a", 0.5003, 0, 0.4978], ["Nb", "1a", 0.6328, 0, 0.7874], ["Ru", "1b", 0.3356, 0.5, 0.6672], ["Ru", "1b", 0.3339, 0.5, 0.913], ["Ru", "1b", 0.4706, 0.5, 0.2939], ["Ru", "1b", 0.8368, 0.5, 0.4144], ["Ru", "1b", 0.8359, 0.5, 0.1689], ["Ru", "1b", 0.9651, 0.5, 0.7882], ["Si", "1a", 0.2222, 0, 0.791], ["Si", "1a", 0.7254, 0, 0.2954], ["Si", "1b", 0.2107, 0.5, 0.129], ["Si", "1b", 0.2155, 0.5, 0.456], ["Si", "1b", 0.7028, 0.5, 0.6225], ["Si", "1b", 0.7074, 0.5, 0.952]], "relaxed_in": "r²SCAN", "starting_structure": "a calculated one from the Materials Project"}, "values": {"mean_charges_e": {"Zr": 1.65, "Nb": 1.22, "Ru": -0.91, "Si": -0.53}, "charges_of_unlike_sites_e": {"Ru1": -0.9, "Ru2": -0.96, "Ru3": -0.85, "Ru4": -0.95, "Ru5": -0.92, "Ru6": -0.87, "Si1": 0.01, "Si2": 0.08, "Si3": -0.88, "Si4": -0.76, "Si5": -0.75, "Si6": -0.87}, "mean_basin_volumes_Å3": {"Zr": 12.8, "Nb": 13.9, "Ru": 17.8, "Si": 14.7}}, "ground_state": {"method": "r²SCAN", "program": "our DFT code", "energy_above_hull_meV_per_atom": 26, "magnetic_order": "none"}, "run_times": {"this_property": ["Our DFT code, r²SCAN single point with Bader charges (18 atoms, 336 k-points): 47 s on 16 vCPUs (AMD EPYC)."]}}